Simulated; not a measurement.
{"formula": "Rb2Si4O9", "space_group": "P6_3/m", "property": "electric field gradients and quadrupole couplings", "method": {"name": "r²SCAN", "program": "dft", "known_error": "In our tests on 74 crystals, 83 quadrupole couplings of various elements lay typically 10% from the measured ones, and within 25% four times in five, though small ones can be far off."}, "notes": ["The gradients are for atoms at rest. Vzz is the tensor's principal value of largest size. A coupling is the size of eQVzz/h, for the isotope's tabulated quadrupole moment Q (Stone, IAEA, INDC(NDS)-0833, 2021). A site's number counts its element's sites in the structure's order.", "The remaining notes are on the crystal's structure and ground state.", "The gap in r²SCAN is typically 20 to 30% too narrow, by our tests."], "caution": "The crystal's structure or ground state is in some doubt; see the notes after the results.", "structure": {"cell": {"a": 6.741, "c": 9.555}, "sites": [["Rb", "4f", "1/3", "2/3", 0.0591], ["Si", "2b", 0, 0, 0], ["Si", "6h", 0.3671, 0.1406, 0.25], ["O", "6h", 0.5009, 0.4232, 0.25], ["O", "12i", 0.0376, 0.8038, 0.6065]], "relaxed_in": "r²SCAN", "starting_structure": "a calculated one from the Materials Cloud three-dimensional crystals database, as copied in the data set Massive Atomic Diversity"}, "values": {"sites": {"Rb": {"Vzz_1e21_V_per_m2": 6.99, "asymmetry": 0.0, "Vzz_axis": "along c", "isotope": "87Rb", "quadrupole_coupling_size_MHz": 22.6, "highest_NQR_line_MHz": 11.3}, "Si1": {"Vzz_1e21_V_per_m2": -0.57, "asymmetry": 0.0}, "Si2": {"Vzz_1e21_V_per_m2": 3.7, "asymmetry": 0.74}, "O1": {"Vzz_1e21_V_per_m2": 8.11, "asymmetry": 0.34, "isotope": "17O", "quadrupole_coupling_size_MHz": 5.02, "highest_NQR_line_MHz": 1.47}, "O2": {"Vzz_1e21_V_per_m2": 8.88, "asymmetry": 0.17, "isotope": "17O", "quadrupole_coupling_size_MHz": 5.5, "highest_NQR_line_MHz": 1.64}}}, "ground_state": {"method": "r²SCAN", "program": "dft", "energy_above_hull_meV_per_atom": 6, "magnetic_order": "none"}, "notes_on_the_results": {"notes": ["The remaining notes are on the crystal's structure and ground state.", "The crystal lies 6 meV per atom above another structure of this formula, one built by analogy with a form of K₂Si₄O₉, in space group P-1."]}, "run_times": {"this_property": ["r²SCAN single point with electric field gradients (30 atoms, 144 k-points): 7 s on 16 vCPUs (AMD EPYC)."]}}